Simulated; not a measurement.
{"formula": "Ca2Mg17", "space_group": "R-3m", "property": "relaxed structure and formation energy", "method": {"name": "r²SCAN", "program": "dft", "known_error": "On alloys and other crystals with few anions or none in our tests, it missed measured formation enthalpies by 0.05 eV per atom and volumes by 1.5% on average. Its competing phases and elements may have used any of our builds. Put on one zero, their energies agreed within 0.13 meV per atom in nine of ten, but about one magnetic run in fifty ended in another state."}, "notes": ["A learned potential took the relaxation's first steps, and DFT finished it. No distortion of lower symmetry was looked for, except any that an order of spins or orbitals brings, so the crystal may be unstable against one.", "The hull is built from a list of measured and predicted phases of these elements, in the same method. Most of those were relaxed by a learned potential and then loosely by DFT, which in a few left the potential's cell as it was.", "The states at the Fermi level are averaged over about 0.1 eV.", "A label such as Mg1 counts that element's sites, in the structure's order.", "The formation energy is relative to fcc Ca and hcp Mg."], "values": {"formation_energy_eV_per_atom": -0.028, "energy_above_hull_meV_per_atom": 14, "cohesive_energy_eV_per_atom": 1.78, "band_gap_eV": 0.0, "states_at_fermi_level_per_eV_per_atom": 0.44, "unenhanced_sommerfeld_coefficient_mJ_per_K2_per_mol_of_atoms": 1.04, "density_g_per_cm3": 1.73, "volume_Å3_per_atom": 24.96, "magnetic_order": "none", "dimensions_of_bonding": 3, "is_polar": false, "nearest_neighbours_Å": {"Mg–Mg": 2.98, "Ca–Mg": 3.61}, "neighbours": {"Ca": "19 Mg at 3.61 to 4.02 Å", "Mg1": "13 Mg at 3.04 to 3.47 Å and 1 Ca at 3.61 Å", "Mg2": "10 Mg (4 at 3.00, 4 at 3.02 and 2 at 3.16 Å) and 2 Ca at 3.95 Å [icosahedron]", "Mg3": "10 Mg at 3.00 to 3.47 Å and 2 Ca at 3.64 Å", "Mg4": "9 Mg at 2.98 to 3.28 Å and 3 Ca (1 at 3.74, 1 at 3.85 and 1 at 4.02 Å) [distorted icosahedron]"}, "lowest_mixture_of_other_formulas": [{"formula": "Mg", "share_of_atoms": 0.684}, {"formula": "CaMg2", "space_group": "P6_3/mmc", "share_of_atoms": 0.316, "formation_energy_eV_per_atom": -0.131, "structure_is_from": "the Materials Project"}], "energy_above_that_mixture_meV_per_atom": 14}, "structure": {"cell": {"a": 10.372, "c": 15.271}, "sites": [["Ca", "6c", 0, 0, 0.3356], ["Mg", "6c", 0, 0, 0.0995], ["Mg", "9d", 0.5, 0, 0.5], ["Mg", "18f", 0.3007, 0, 0], ["Mg", "18h", 0.1644, 0.8356, 0.4861]], "relaxed_in": "r²SCAN", "before_relaxation": {"source": "a calculated one from the Alexandria database", "space_group": "R-3m", "cell": {"a": 10.412, "c": 15.306}, "sites": [["Ca", "6c", 0, 0, 0.3352], ["Mg", "6c", 0, 0, 0.1003], ["Mg", "9d", 0.5, 0, 0.5], ["Mg", "18f", 0.3012, 0, 0], ["Mg", "18h", 0.1644, 0.8356, 0.4858]]}}, "notes_on_the_results": {"notes": ["Another structure of this formula, one built by analogy in space group P6_3/mmc, is level with the crystal, and has nearly the same volume.", "The relaxed crystal is itself among the listed phases, one built by analogy with a form of Ba₂Mg₁₇.", "No moments survive from a start with parallel spins."]}, "run_times": {"relaxation_and_ground_state": ["The learned potential PET-MAD, first guess at the structure, which DFT may not use (19 atoms): 18 s on 4 vCPUs (AMD EPYC).", "r²SCAN single point, 2 runs (19 atoms): 15 s (80 k-points, light settings) and 20 s (3×3×3 k-mesh, spin-polarised) on 4 vCPUs (AMD EPYC).", "r²SCAN single point, 2 runs (19 atoms): 9 s (80 k-points, spin-polarised, light settings) and 11 s (200 k-points) on 16 vCPUs (AMD EPYC).", "r²SCAN relaxation (19 atoms, 108 k-points, 6 steps): 12 s on 16 vCPUs (AMD EPYC).", "r²SCAN single point with band energies (19 atoms, 108 k-points, bands at 69 k-points): 17 s on 16 vCPUs (AMD EPYC).", "Together these used 17 vCPU-minutes."]}}